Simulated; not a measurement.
{"formula": "Nb4AlC3", "space_group": "P6_3/mmc", "property": "the elastic constants, and the bulk, shear and Young's moduli", "method": {"name": "small strains, starting from the crystal as relaxed in vdW-DF2", "program": "VASP 6.6.1", "run_in": "vdW-DF2", "as_run": ["VASP strained the relaxed crystal, in vdW-DF2."], "in_general": "The cell is strained slightly along each independent direction, its atoms are relaxed, and the elastic constants are read from the stresses, in the ground state's own method and magnetic order. The moduli are Hill's means for a dense polycrystal at 0 K. They say how a perfect crystal gives at first, and nothing of when it yields or breaks. Our DFT code, VASP or ABINIT gives the forces and stresses, and our own scripts fit the constants to them. Outside our DFT code they also relax the atoms, and they correct VASP's stress for its cutoff."}, "notes": ["VASP strained the relaxed crystal, in vdW-DF2."], "values": {"bulk_modulus_in_GPa": 190, "shear_modulus_in_GPa": 127, "Young's_modulus_in_GPa": 312}, "structure": {"cell": {"a": 3.21, "c": 24.594}, "sites": [["Nb", "4e", 0, 0, 0.1579], ["Nb", "4f", "1/3", "2/3", 0.0555], ["Al", "2c", "1/3", "2/3", 0.25], ["C", "2a", 0, 0, 0], ["C", "4f", "1/3", "2/3", 0.6089]], "relaxed_in": "vdW-DF2", "starting_structure": "a calculated one from the Materials Project"}, "notes_on_the_results": {"notes": ["Elastic constants in GPa (atoms relaxed under strains of about 2%, x along a and y in the plane of a and b): C₁₁ = 366, C₁₂ = 107, C₁₃ = 115, C₃₃ = 305, C₄₄ = 139.", "A polycrystal, by Hill's mean: bulk modulus 190 GPa, shear modulus 127 GPa, Young's modulus 312 GPa, Poisson's ratio 0.23."]}, "run_times": {"this_calculation": ["The learned potential PET-OMat, finite-difference Hessian to precondition DFT's relaxation, 4 runs (16 atoms): 11 to 12 s each on 4 vCPUs (AMD EPYC), summing to 46 s.", "VASP, vdW-DF2 relaxation in a fixed cell for the elastic constants, 4 runs (16 atoms, 972 k-points): from 8.6 min (4 steps) to 64 min (5 steps) on 32 vCPUs, summing to 2.1 h.", "Together these used 67 vCPU-hours."]}}